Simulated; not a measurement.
{"formula": "C10H15CuN3O4", "space_group": "P-1", "property": "Bader charges", "method": {"name": "r²SCAN+rVV10, with Bader's analysis of the density", "program": "our DFT code", "known_error": "In our tests on over 100 crystals, our DFT code's and VASP's mean charges of an element differed by 0.01 e in the median, and by about 0.3 e at most, in perchlorates, where our DFT code's match a calculation with all the electrons."}, "notes": ["Sites are numbered by element in the order of the structure's list, and are given only where an element's atoms differ by 0.05 e or more.", "A Bader charge is not an oxidation state: in a salt it's usually smaller, and in an alloy it also counts how the atoms share the space.", "Our own script averages the atoms' charges, and gives any maximum of the density on a bond between two like atoms of a non-metal or metalloid to those atoms.", "The remaining notes are on the crystal's structure and ground state.", "r²SCAN binds monovalent Cu in oxides too weakly against divalent Cu and the metal, by about 0.1 eV for each Cu atom in our test against measurement. So it makes Cu₂O unstable against CuO and Cu, though the real one is stable.", "Without a U, the gap in r²SCAN+rVV10 of a compound with moments on an open d shell can be several times too narrow.", "r²SCAN+rVV10 can choose the wrong magnetic order, or give one to a crystal that really has none."], "structure": {"cell": {"a": 7.518, "b": 8.275, "c": 9.846, "alpha": 98.32, "beta": 94.02, "gamma": 101.9}, "sites": [["N", "2i", 0.112, 0.201, 0.109], ["N", "2i", 0.3108, 0.2312, 0.3051], ["N", "2i", 0.3961, 0.3729, 0.115], ["H", "2i", 0.0191, 0.1346, 0.1617], ["H", "2i", 0.0372, 0.5276, 0.2254], ["H", "2i", 0.0992, 0.3974, 0.0014], ["H", "2i", 0.0813, 0.2032, 0.8947], ["H", "2i", 0.0961, 0.4756, 0.388], ["H", "2i", 0.2242, 0.7158, 0.0959], ["H", "2i", 0.224, 0.9059, 0.0354], ["H", "2i", 0.2075, 0.7198, 0.9162], ["H", "2i", 0.2658, 0.5941, 0.2997], ["H", "2i", 0.2703, 0.516, 0.6206], ["H", "2i", 0.3537, 0.4666, 0.8633], ["H", "2i", 0.4108, 0.9519, 0.8456], ["H", "2i", 0.4154, 0.1682, 0.8748], ["H", "2i", 0.4476, 0.9109, 0.2478], ["H", "2i", 0.498, 0.2739, 0.475], ["Cu", "2i", 0.11, 0.0825, 0.4264], ["C", "2i", 0.0402, 0.2631, -0.0094], ["C", "2i", 0.08, 0.7324, 0.389], ["C", "2i", 0.1241, 0.5719, 0.3231], ["C", "2i", 0.1663, 0.7714, 0.0146], ["C", "2i", 0.2774, 0.2698, 0.1774], ["C", "2i", 0.267, 0.0389, 0.6855], ["C", "2i", 0.3987, 0.58, 0.6796], ["C", "2i", 0.4225, 0.0624, 0.7958], ["C", "2i", 0.473, 0.3064, 0.3735], ["C", "2i", 0.4455, 0.552, 0.8118], ["O", "2i", 0.0349, 0.2781, 0.5229], ["O", "2i", 0.111, 0.9591, 0.7072], ["O", "2i", 0.1581, 0.8655, 0.35], ["O", "2i", 0.3002, 0.1026, 0.5789]], "relaxed_in": "r²SCAN+rVV10", "starting_structure": "a measured one from the Crystallography Open Database"}, "values": {"mean_charges_e": {"N": -1.29, "H": 0.09, "Cu": 1.19, "C": 0.63, "O": -1.22}, "charges_of_unlike_sites_e": {"H1": 0.49, "H2": 0.04, "H3": 0.02, "H4": 0.03, "H5": 0.1, "H6": 0.03, "H7": 0.02, "H8": 0.0, "H9": 0.05, "H10": 0.1, "H11": 0.08, "H12": 0.04, "H13": 0.07, "H14": 0.09, "H15": 0.11, "C1": 0.39, "C2": 1.68, "C3": -0.05, "C4": -0.01, "C5": 1.61, "C6": 1.67, "C7": -0.04, "C8": -0.05, "C9": 0.54, "C10": 0.56}, "mean_basin_volumes_Å3": {"N": 14.5, "H": 6.2, "Cu": 9.4, "C": 8.7, "O": 15.4}}, "ground_state": {"method": "r²SCAN+rVV10", "program": "our DFT code", "energy_above_hull_meV_per_atom": 162, "magnetic_order": "antiferromagnetic"}, "notes_on_the_results": {"notes": ["The remaining notes are on the crystal's structure and ground state.", "Its volume ends 10% smaller than in the measured structure from which it began. The calculation leaves out thermal and zero-point expansion."]}, "run_times": {"this_property": ["Our DFT code, r²SCAN+rVV10 single point with Bader charges (66 atoms, 75 k-points, spin-polarised): 4.8 min on 16 vCPUs (Intel Xeon)."]}}